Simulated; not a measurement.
{"formula": "Bi2Pd3O8", "space_group": "C2/m", "property": "band gap and magnetic moments under pressure", "method": {"name": "r²SCAN, from cells of slightly less and more volume with the shape and atoms relaxed, at 0 K", "program": "dft", "known_error": "In our tests of r²SCAN on nine mostly stiff crystals without moments, the gap's dE/d ln V was on average 1.0 eV from the measured one and its dE/dP 7 meV per GPa, though a soft crystal's error per GPa can be many times that, and those tests say nothing of a magnet's slopes."}, "notes": ["The slopes leave out spin–orbit coupling, which can change them.", "The remaining notes are on the crystal's structure and ground state.", "r²SCAN can choose the wrong magnetic order, or give one to a crystal that really has none."], "caution": "Some of these results are doubtful; see the notes after them.", "structure": {"cell": {"a": 11.359, "b": 6.097, "c": 5.574, "beta": 111.67}, "sites": [["Bi", "4i", 0.2842, 0, 0.843], ["Pd", "2a", 0, 0, 0], ["Pd", "4h", 0, 0.2518, 0.5], ["O", "4i", 0.0965, 0, 0.4199], ["O", "4i", 0.4051, 0, 0.5766], ["O", "8j", 0.1201, 0.2318, 0.8714]], "relaxed_in": "r²SCAN", "starting_structure": "a calculated one from the Alexandria database"}, "values": {"gap_slope_with_pressure_meV_per_GPa": -22.0, "gap_slope_with_log_volume_eV": 2.93, "least_direct_gap_slope_with_log_volume_eV": 0.97, "log_moment_slope_with_log_volume": 0.2, "hydrostatic_bulk_modulus_GPa": 133}, "ground_state": {"method": "r²SCAN", "program": "dft", "energy_above_hull_meV_per_atom": 110, "band_gap_eV": 0.3, "band_gap_with_spin_orbit_eV": 0.23, "magnetic_order": "antiferromagnetic"}, "notes_on_the_results": {"notes": ["With 1% less and more volume (steps of 0.01 in ln V), and the shape and atoms relaxed, in the same magnetic order, the pressure changes by +1.36 and −1.30 GPa, which is a bulk modulus of 133 GPa. Each 1% of volume changes a by 0.49%, b by 0.32% and c by 0.23%, and the angles too.", "The r²SCAN gap changes by −30 meV when squeezed and by +28 meV when stretched, so dE/d ln V is 2.93 eV and dE/dP is −22.0 meV per GPa.", "The least direct gap changes by −10 meV when squeezed and by +9 meV when stretched, so its dE/d ln V is 0.97 eV and its dE/dP is −7.3 meV per GPa.", "The integral of the spin density's size, which is 0.16 μB per atom, changes by −0.22% when squeezed and by +0.19% when stretched, so d ln m/d ln V is 0.20.", "A slope of under 1 eV in the volume is within the method's error, so even its sign is unsure.", "The remaining notes are on the crystal's structure and ground state.", "The ground state's band edges weren't searched for again with spin–orbit coupling, so its gap with that may be too wide.", "Without a U, the gap in r²SCAN of a compound with moments on an open d shell can be several times too narrow."]}, "run_times": {"this_property": ["r²SCAN relaxation in a fixed cell, 7 runs (26 atoms, 108 k-points, spin-polarised): from 16 s (1 step) to 92 s (5 steps) on 16 vCPUs, summing to 6.5 min.", "r²SCAN single point with band energies, 3 runs (26 atoms, 108 k-points, bands at 126 k-points, spin-polarised): 72 to 86 s each on 16 vCPUs (Intel Xeon), summing to 3.9 min.", "Together these used 2.8 vCPU-hours."]}}